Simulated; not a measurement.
{"formula": "CdInSbTe", "space_group": "R3m", "property": "point defect", "of": {"defect": "interstitial H"}, "method": {"name": "r²SCAN+rVV10 supercell at one k-point, searched from several starting structures in PBEsol, corrected for its size, and set against HSE06's band edges", "program": "VASP 6.6.1, with our DFT code for the band edges and the permittivity, and pydefect 0.10.1 for the correction", "known_error": "Hydrogen's levels were 0.07 eV from measured ones on average in eight semiconductors; formation energies were 0.5 eV off for Schottky and Frenkel pairs, nearly all in halides, and a like calculation of neutral oxygen vacancies was 0.8 eV off."}, "notes": ["H₂ is taken as no richer than at 1000 K and 1 bar, and all else is at 0 K.", "Only its likeliest places were calculated, so a lower one may have been missed. Only the nearest neighbours are listed, so longer bonds may be left out.", "The remaining notes are on the crystal's structure and ground state.", "The ground state's two gaps alone don't show whether spin–orbit coupling has inverted the bands.", "Without spin–orbit coupling, a narrow gap in r²SCAN+rVV10 of a compound of Sb, Te, Hg or Tl can be too wide as well as too narrow.", "With spin–orbit coupling a gap in r²SCAN+rVV10 is usually too narrow, unless the bands are inverted, so it needn't be nearer the real one than the gap without."], "caution": "Some of these results are doubtful; see the notes after them.", "values": {"host_band_gap_eV": 0.81, "stable_charges": [1, 0], "transition_levels": [{"charges": "+1/0", "above_valence_band_eV": 0.81, "below_conduction_band_eV": 0.0, "kind": "shallow donor"}], "formation_energy_with_fermi_level_at_valence_band_top_eV": {"+1": 1.05, "0": 1.86, "-1": 2.83}, "formation_energy_with_fermi_level_in_mid_gap_eV": 1.46, "growth_for_these_energies": {"favours_the_defect": "most", "chemical_potentials_from_elements_at_0_K_eV": {"H": -0.71}, "in_equilibrium_with": ["H₂ gas at 1000 K and 1 bar"]}}, "structure": {"cell": {"a": 4.605, "c": 22.666}, "sites": [["Cd", "3a", 0, 0, 0], ["In", "3a", 0, 0, 0.4961], ["Sb", "3a", 0, 0, 0.123], ["Te", "3a", 0, 0, 0.6217]], "relaxed_in": "r²SCAN+rVV10", "starting_structure": "a calculated one, made by putting other elements into a structure from the Materials Project or the Crystallography Open Database and relaxing it with the learned potential PET-OMat"}, "ground_state": {"method": "r²SCAN+rVV10", "program": "our DFT code", "energy_above_hull_meV_per_atom": 17, "magnetic_order": "none"}, "notes_on_the_results": {"notes": ["Charges from +1 to −1 were calculated, in a supercell of 48 atoms whose images lie 12.2 Å apart. There, at one mean-value k-point, away from Γ, VASP relaxed eleven defect structures with PBEsol, and then, with r²SCAN+rVV10, the best at each charge that the defect held. A relaxation stops, often at its first step in the second functional, once it is predicted to gain under 4 meV more in the first or 8 meV in the second, and that gain is counted. One that runs out of steps may have up to 50 meV left. The size correction (after Kumagai and Oba) uses a static permittivity of 13.3 to 13.8 by axis. Across a direct gap of only 0.54 eV that permittivity may be too large, and so the correction too small.", "Aligned by the mean electrostatic potential, HSE06's valence-band top lies 0.15 eV below r²SCAN+rVV10's, and its conduction-band bottom 0.15 eV above r²SCAN+rVV10's, whose gap is 0.51 eV with the supercell's settings. These values leave out spin–orbit coupling, which narrows the ground state's gap by 0.23 eV. Unless it is said below, a deep level stays put while those edges move, so its depth changes by that edge's shift.", "The level (+1/0) is shallow: no deeper state of its electron was found by a search that began in PBEsol, and a hydrogen-like model with a calculated band mass of 0.067 free-electron masses binds it by under 0.01 eV. No negative state was found to be stable in the gap (though the crossing (+1/−1) lies only 0.08 eV inside the conduction band).", "At a charge of +1, it has 1 Sb at 1.75 Å and 1 Cd at 2.08 Å.", "At a charge of −1 it or the atoms near it can rearrange, but the best such structure that was found misses being stable by 0.16 eV where it comes nearest: it has 2 In at 1.86 to 2.25 Å, and one In atom has moved 0.8 Å towards it."]}, "run_times": {"this_property": ["Our DFT code, r²SCAN single point, 2 runs (4 atoms): 4 s (64 k-points) and 8 s (256 k-points) on 4 vCPUs (Intel Xeon 6975P-C).", "Our DFT code, r²SCAN single point with band energies, 3 runs (4 atoms, 196 k-points): from 5 s (bands at 3 k-points) to 24 s (bands at 98 k-points) on 4 vCPUs, summing to 34 s.", "Our DFT code, HSE06 single point (4 atoms, 108 k-points): 27 s on 16 vCPUs (AMD EPYC).", "Our DFT code, r²SCAN DFPT Γ-point phonons, permittivity and Born charges with their ground state (4 atoms, 256 k-points, further k-points of its own for the field's response): 2.1 min on 4 vCPUs (Intel Xeon 6975P-C).", "pydefect, finite-size charge corrections, 11 runs: 2 s each on 4 vCPUs (AMD EPYC), summing to 22 s.", "Its runs, timed or not, include those on the perfect crystal, and any on an element, but not those behind its hull of competing phases."]}}